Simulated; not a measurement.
{"formula": "Y4CS3", "space_group": "Cmmm", "property": "Bader charges", "method": {"name": "r²SCAN, with Bader's analysis of the density", "program": "our DFT code", "known_error": "In our tests on over 100 crystals, our DFT code's and VASP's mean charges of an element differed by 0.01 e in the median, and by about 0.3 e at most, in perchlorates, where our DFT code's match a calculation with all the electrons."}, "notes": ["Sites are numbered by element in the order of the structure's list, and are given only where an element's atoms differ by 0.05 e or more.", "A Bader charge is not an oxidation state: in a salt it's usually smaller, and in an alloy it also counts how the atoms share the space.", "Our own script averages the atoms' charges, and gives any maximum of the density on a bond between two like atoms of a non-metal or metalloid to those atoms.", "Electrons between the atoms, as in an electride, count as an atom's unless the density has a maximum there."], "values": {"mean_charges_e": {"Y": 1.79, "C": -2.38, "S": -1.6}, "charges_of_unlike_sites_e": {"S1": -1.52, "S2": -1.63}, "mean_basin_volumes_Å3": {"Y": 14.8, "C": 21.7, "S": 26.8}}, "structure": {"cell": {"a": 7.781, "b": 10.892, "c": 3.804}, "sites": [["Y", "4g", 0.2807, 0, 0], ["Y", "4j", 0, 0.2691, 0.5], ["C", "2c", 0.5, 0, 0.5], ["S", "2d", 0, 0, 0.5], ["S", "4e", 0.25, 0.25, 0]], "relaxed_in": "r²SCAN", "starting_structure": "a calculated one from the Alexandria database"}, "ground_state": {"method": "r²SCAN", "program": "our DFT code", "energy_above_hull_meV_per_atom": 5, "magnetic_order": "none"}, "run_times": {"this_property": ["Our DFT code, r²SCAN single point with Bader charges (8 atoms, 600 k-points): 26 s on 4 vCPUs (AMD EPYC)."]}}